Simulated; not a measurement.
{"formula": "Gd4NS3Cl3", "space_group": "P6_3mc", "property": "electric field gradients and quadrupole couplings", "method": {"name": "r²SCAN", "program": "dft", "known_error": "In our tests on 74 crystals, none a known magnet or with a U, 83 quadrupole couplings lay typically 10% from the measured ones, but small ones can be far off, and in four salts with nearly degenerate d orbitals Fe's Mössbauer splittings were mostly 1.6 to 3 times too large."}, "notes": ["The gradients are for atoms at rest. Vzz is the tensor's principal value of largest size. A coupling is the size of eQVzz/h, for the isotope's tabulated quadrupole moment Q (Stone, IAEA, INDC(NDS)-0833, 2021). A site's number counts its element's sites in the structure's order.", "Spin–orbit coupling is left out, which can move the gradients at and beside Gd. In our tests it moved some heavy elements' by next to nothing, and Bi's in Bi₂Se₃ by over half.", "The gradient at Gd1 and Gd2 is less sure than the known error says: in our tests on three metals, Gd's was 0.4 to 1.6 times the measured one.", "The gradients are those of the magnetic state, whose order, uneven filling of the orbitals or slight distortion can give a site a gradient or an asymmetry that the structure's symmetry forbids. Where it makes a site's atoms differ, the largest is given. An NQR line leaves out the hyperfine field of that order, which would split it.", "The remaining notes are on the crystal's structure and ground state.", "The gap in r²SCAN is typically 20 to 30% too narrow, by our tests.", "r²SCAN can choose the wrong magnetic order, or give one to a crystal that really has none."], "caution": "Some of these results are doubtful; see the notes after them.", "values": {"sites": {"Gd1": {"Vzz_1e21_V_per_m2": -33.5, "asymmetry": 0.0, "isotope": "155Gd", "quadrupole_coupling_size_MHz": 1029, "highest_NQR_line_MHz": 514}, "Gd2": {"Vzz_1e21_V_per_m2": -16.5, "asymmetry": 0.18, "isotope": "155Gd", "quadrupole_coupling_size_MHz": 508, "highest_NQR_line_MHz": 255}, "N": {"Vzz_1e21_V_per_m2": 1.11, "asymmetry": 0.02, "isotope": "14N", "quadrupole_coupling_size_MHz": 0.549, "highest_NQR_line_MHz": 0.414}, "S": {"Vzz_1e21_V_per_m2": 1.83, "asymmetry": 0.97, "isotope": "33S", "quadrupole_coupling_size_MHz": 3.06, "highest_NQR_line_MHz": 1.76}, "Cl": {"Vzz_1e21_V_per_m2": -2.86, "asymmetry": 0.02, "Vzz_axis": "at 85° to its shortest bond (to Gd)", "isotope": "35Cl", "quadrupole_coupling_size_MHz": 5.65, "highest_NQR_line_MHz": 2.82}}}, "structure": {"cell": {"a": 9.133, "c": 6.701}, "sites": [["Gd", "2b", "1/3", "2/3", 0], ["Gd", "6c", 0.2029, 0.7971, 0.4617], ["N", "2b", "1/3", "2/3", 0.3421], ["S", "6c", 0.4667, 0.5333, 0.7435], ["Cl", "6c", 0.1293, 0.8707, 0.0755]], "relaxed_in": "r²SCAN", "starting_structure": "a guess, made by putting other elements into another crystal's structure, and relaxing or resizing it with learned potentials"}, "ground_state": {"method": "r²SCAN", "program": "dft", "energy_above_hull_meV_per_atom": 0, "magnetic_order": "antiferromagnetic", "kind_of_order_is_decided_in_this_method": false}, "notes_on_the_results": {"notes": ["Among the atoms of Cl, Vzz lies along 6 different directions.", "By Löwdin's projections, Cl's p orbital along the axis of Vzz holds 1.86 electrons, and the two across it 1.80 each on average. These counts move charge from anions to cations, so they compare only between sites with like neighbours, and to about 0.03 electron. In our tests an imbalance of under 0.2 electron followed the gradient poorly.", "Where the asymmetry is near 1, Vzz's sign and axis say little.", "The remaining notes are on the crystal's structure and ground state.", "The magnetic order is undecided, since the lowest states are too close to rank with confidence.", "The gap depends on the order: in r²SCAN and on the same k-points, another state, with a net moment of 7.0 μB per formula unit, has a gap that is 0.05 eV narrower."]}, "run_times": {"this_property": ["r²SCAN single point with electric field gradients (22 atoms, 96 k-points, spin-polarised): 4.2 min on 16 vCPUs (Intel Xeon).", "r²SCAN single point (22 atoms, 96 k-points, spin-polarised): 4.7 min on 16 vCPUs (Intel Xeon).", "Together these used 2.4 vCPU-hours."]}}